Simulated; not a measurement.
{"formula": "AuSn4", "space_group": "I4_1/a", "property": "surface energy and work function", "of": {"face": "(0 0 1)", "terminations": ["2 Sn, with 2 Sn at 0.86 Å beneath it as cut", "Au, with 2 Sn at 1.21 Å beneath it as cut"]}, "method": {"name": "r²SCAN on a slab", "program": "dft", "known_error": "In our r²SCAN tests, work functions were 0.2 eV too low on average and up to 0.7 (37 faces of 16 crystals), and five elements' mean surface energies within 21% of measurement; compounds' are untested."}, "notes": ["The surface stress is rough: in our test on one face of a metal, it went from 0.8 to 1.9 N/m with the mesh and the thickness.", "The cut breaks 20.1 Sn–Sn (3.34 to 3.55 Å) and 10.0 Au–Sn (2.90 to 2.95 Å) bonds per nm², for the two new faces together.", "The slab's two sides differ, so its energy and stress are their means, and any pair of numbers is in the order of the terminations.", "The slab is bare and stoichiometric. A learned potential (PET-OMat) chose its cut and starting positions, from which r²SCAN relaxed it, with its middle held. A reconstruction may have been missed, and no other thickness was tried.", "The values leave out spin–orbit coupling.", "The remaining notes are on the crystal's structure and ground state.", "r²SCAN puts grey tin, the reference for Sn, about 0.1 eV per atom too far below white tin, the metal (against the real difference in Mehl et al., arXiv:2010.07168). So a metal's formation energy can be about 0.1 eV too high for each Sn atom, as our fit to measured intermetallics also finds, with a wide scatter. That changes its energy above the hull only where elemental Sn is a competing phase."], "caution": "Some of these results are doubtful; see the notes after them.", "values": {"mean_surface_energy_J_per_m2": 0.32, "work_function_eV": [4.13, 4.24], "mean_tensile_surface_stress_averaged_over_directions_N_per_m": 0.0, "outer_atoms_move_out_from_slab_middle_A": [{"Sn": -0.12}, {"Au": -1.31}]}, "structure": {"origin_choice": 2, "cell": {"a": 6.309, "c": 13.118}, "sites": [["Au", "4a", 0, 0.25, 0.125], ["Sn", "16f", 0.186, 0.0258, 0.7171]], "relaxed_in": "r²SCAN", "starting_structure": "a calculated one from the Alexandria database", "slab": {"atoms": 20, "thickness_A": 13.1, "surface_cell": {"a": 6.31, "b": 6.31, "gamma": 90.0}}}, "ground_state": {"method": "r²SCAN", "program": "dft", "energy_above_hull_meV_per_atom": 135, "magnetic_order": "none"}, "notes_on_the_results": {"notes": ["Relaxing moves Au atoms by up to 1.3 Å, so the values are of a face that has rearranged, and may no longer end as it was cut.", "The atoms of so soft a crystal can stay where the learned potential left them, with forces under the limit, so the outer atoms' moves are unsure.", "Another cut of this face gives 0.28 J/m².", "The remaining notes are on the crystal's structure and ground state.", "Another structure of this formula, one from the Materials Project in space group Ccce, lies 48 meV per atom below the crystal."]}, "run_times": {"this_property": ["The learned potential PET-OMat, first guess at the structure, which DFT may not use (10 atoms): 7 s on 4 vCPUs (Intel Xeon).", "The learned potential PET-OMat, screening and relaxations of candidate slabs, 4 runs (at most 112 atoms): from 42 s (1 face) to 6.8 min (13 faces) on 16 vCPUs (AMD EPYC), summing to 9.6 min.", "r²SCAN relaxation in a fixed cell, 7 runs (cell with vacuum): from 64 s (20 atoms, 36 k-points, 9 steps) to 7.4 min (60 atoms, 20 k-points, 8 steps) on 16 vCPUs (AMD EPYC), summing to 18 min.", "r²SCAN single point, 12 runs: from 28 s (10 atoms, 756 k-points) to 2.4 min (60 atoms, 35 k-points, cell with vacuum) on 16 vCPUs (AMD EPYC), summing to 13 min.", "Together these used 11 vCPU-hours.", "These runs were for 7 cuts of its faces together."]}}